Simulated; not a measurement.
{"formula": "Mn3FeO8", "space_group": "P6_3mc", "property": "refractive index and optical absorption", "method": {"name": "r²SCAN+U by independent particles, moved to HSE06's gap, without excitons, local fields, phonons or spin–orbit coupling", "program": "dft", "known_error": "We have no test on magnets, and in our tests on 54 other crystals with direct gaps over 1.2 eV, it missed the refractive index measured below the gap by 3% on average."}, "notes": ["The onsets share the error of HSE06's gap. In our tests on 44 magnetic insulators of 3d metals, HSE06 missed the measured gap, mostly an edge of absorption, by 0.7 eV on average, and was usually too wide.", "The remaining notes are on the crystal's structure and ground state.", "In our tests on oxides, the gap in r²SCAN with a U missed measured ones by 0.5 eV on average, and was about as often too wide as too narrow.", "r²SCAN+U can choose the wrong magnetic order, or give one to a crystal that really has none."], "caution": "Some of these results are doubtful; see the notes after them.", "structure": {"cell": {"a": 5.677, "c": 8.851}, "sites": [["Mn", "6c", 0.1678, 0.8322, 0], ["Fe", "2b", "1/3", "2/3", 0.2792], ["O", "2a", 0, 0, 0.1044], ["O", "2b", "1/3", "2/3", 0.8909], ["O", "6c", 0.1659, 0.8341, 0.3898], ["O", "6c", 0.4801, 0.5199, 0.1245]], "relaxed_in": "r²SCAN+U (U = 1.7 eV on Mn and 2.5 eV on Fe)", "starting_structure": "a calculated one from the Alexandria database"}, "values": {"refractive_index_at_long_wavelengths": 2.77, "electronic_permittivity": 7.7, "refractive_index_at_589_nm": 2.76, "refractive_index_at_589_nm_by_polarisation": {"across c": 2.89, "along c": 2.56}, "birefringence_at_long_wavelengths": 0.03, "birefringence_at_589_nm": 0.336, "abbe_number": null, "onset_of_direct_absorption_at_1_per_μm_eV": 1.65, "onset_above_band_gap_eV": 0.03, "onset_of_direct_absorption_at_10_per_μm_eV": 1.79, "direct_absorption_at_589_nm_per_μm": 8.3, "efficiency_of_an_ideal_solar_cell_0.5_μm_thick_by_direct_absorption_percent": 29.2}, "ground_state": {"method": "r²SCAN+U", "program": "dft", "energy_above_hull_meV_per_atom": 95, "magnetic_order": "ferrimagnetic", "kind_of_order_is_decided_in_this_method": false}, "notes_on_the_results": {"notes": ["Every transition is moved up by 0.99 eV, which makes the least direct gap 1.62 eV, as in HSE06. That is also its band gap.", "The transition across r²SCAN+U's least direct gap, at L, is forbidden or nearly so: its Kane energy 2|p|²/m is under 0.01 eV. The first transition at that point whose mean Kane energy is 1 eV or more lies 2.48 eV higher.", "The polarisations' onsets lie close together: their spread, from where one reaches 1 per μm to where all do, is 0.03 eV.", "Up to 9 eV, the mean ε₂, smoothed by 0.1 eV, has peaks of 3.4 at 1.9 eV, 4.0 at 2.6 eV and 10 at 4.9 eV.", "Light of 589 nm lies above the direct gap, so the index there is the real part of a complex one, which we haven't tested and which can change fast with the wavelength. The mean index rises by 0.1696 from 656 to 486 nm, for an Abbe number of 10.4, which doesn't count, since the crystal absorbs at or near those wavelengths.", "Sunlight (AM1.5G) offers 24.8 mA/cm² above the band gap of 1.62 eV, of which a film 500 nm thick on a mirror, with no reflection at its front, absorbs 24.0. With only the radiative loss of a perfect absorber with that gap, a film's efficiency would be 29.2%. That is as uncertain as the absorption near the edge.", "The shift exceeds the gap that it corrects, so the strength of the absorption near the edge is uncertain. Where that absorption is strong, the index is uncertain too, even at long wavelengths. In a magnet one shift for all transitions is crude, and those within an ion's own shell, which colour many such crystals, are missing. Its magnetic order, with its orbitals, has less symmetry than the given structure, and so adds to any difference between polarisations. Domains, or warmth, would average that part out.", "The remaining notes are on the crystal's structure and ground state.", "The magnetic order is undecided, since the lowest states are too close to rank with confidence.", "In its magnetic order, a distortion shifts atoms by up to 0.08 Å, which is averaged out in the structure that is given."]}, "run_times": {"this_property": ["HSE06 single point with band energies (24 atoms, 36 k-points, bands at 3 k-points, spin-polarised): 96 s on 16 vCPUs (AMD EPYC).", "r²SCAN+U single point with independent-particle optics (24 atoms, 240 k-points, 213 bands, k·p interpolation between the k-points, spin-polarised): 1.7 min on 16 vCPUs (AMD EPYC).", "r²SCAN+U single point with independent-particle optics (24 atoms, 240 k-points, 1 k-point for the optics, 70 empty bands, spin-polarised): 67 s on 16 vCPUs (AMD EPYC).", "Together these used 71 vCPU-minutes."]}}